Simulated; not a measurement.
{"material": "W(110) on TiAl-ended Ti₃AlN(111) (antiperovskite structure)", "family": "metal films on conducting carbides and nitrides", "design": {"metal": "W(110)", "substrate": "Ti3AlN(111):TiAl"}, "interface": "W(110) on TiAl-ended Ti₃AlN(111) (antiperovskite structure)", "metal_structure": "bcc", "model": "A clean film on a clean face, at 0 K. It is strained to a common cell with at least six of its atoms to a layer, and never to a smaller one or a multiple of that, even where the two lattices match, so it usually meets the face at many different sites. The work of adhesion is the work to part them, or twice the metal's surface energy if that is less. The contact angle follows from it by the Young–Dupré equation.", "method": "r²SCAN+rVV10 with PAW at 450 eV, in the DFT code. The learned potential PET-MAD searched for the face's reconstruction and the film's placing, and DFT relaxed the lowest that it found, with the ceramic's lower half held and the film's outer layers rigid. There is no dipole correction. Each material's crystal and surface energy, and an insulator's band edges, were calculated once beforehand, and aren't among this design's timed runs.", "check_against_measurements": {"summary": "The work of adhesion was compared with published wetting, mostly read at second hand (Samsonov 1980, Xiao 1996, Nicholas 1998, Frage 2002, and others). Nearly all is of liquid drops, whose works were divided by 0.78, the median ratio of the liquids' measured tensions to the calculated surface energies. Only six pairs on these crystals were scored, too few for a verdict. Changes between Ag, Cu, Co and Ni on TiN were 0.89 J/m² off, against 1.68 for predicting none. The one change of substrate was 2.7 J/m² off, against a single doubtful angle for Co on ZrN, so the least change is supported only for a change of metal. On TiN and TiC, Ag, Cu, Co and Sn came out 0.5 to 1.2 J/m² too high. Pairs that reacted in the laboratory or were disputed were left out, though some are allowed here, such as Co on TiC. The angle was not scored, and the height is unchecked. Those six are all on the rock salt structure. Two that were found later, Cu on Mo₂C and Ag on Ti₂SnC, were missed by 0.1 and 0.2 J/m². The second was calculated to wet fully, so its value is just twice silver's surface energy. The other structures are unchecked, as are films of Sb, Bi and compounds.", "properties": {"work of adhesion": {"bar": "missed, with an error in a change of 1.30 J/m² where at most 0.45 was allowed, on 4 independent changes where 8 were needed", "least_change_taken_as_resolved": "1.5 J/m²"}}}, "warnings": ["This face's ending names its highest atoms, or an ionic crystal's highest cation, which needn't make up its whole outer plane."], "work_of_adhesion_J_per_m2": 5.81, "work_to_part_J_per_m2": 5.81, "work_to_part_before_sides_relax_J_per_m2": 6.01, "work_to_part_by_PET_MAD_J_per_m2": 5.16, "given_back_as_sides_relax_J_per_m2": {"film": 0.07, "ceramic": 0.13}, "contact_angle_degrees": 61, "metal_surface_energy_J_per_m2": 3.91, "ceramic_surface_energy_mean_of_both_faces_J_per_m2": 2.46, "first_layer_above_highest_ceramic_atom_angstrom": 2.17, "first_layer_to_nearest_ceramic_atom": {"W–Ti": {"least_angstrom": 2.65, "mean_angstrom": 2.72, "film_atoms": 12, "film_atoms_near_the_least": 12, "near_means_within_angstrom": 0.35}, "W–Al": {"least_angstrom": 2.65, "mean_angstrom": 3.0, "film_atoms": 12, "film_atoms_near_the_least": 7, "near_means_within_angstrom": 0.35}, "W–N": {"least_angstrom": 3.54, "mean_angstrom": 4.1, "film_atoms": 12, "film_atoms_near_the_least": 3, "near_means_within_angstrom": 0.35}}, "in_the_top_angstrom_of_a_cell_of_the_bare_face": "1 Al and 3 Ti", "area_angstrom2": 87.5, "film_principal_strains": [0.0602, -0.0262], "angle_as_laid_between_film_shortest_in_plane_bond_and_face_shortest_repeat_degrees": 0.0, "k_mesh": [5, 2, 1], "crystals": ["Ti₃AlN is indexed in Pm-3m, with a = 4.105 Å, as DFT relaxed it. It started from the Materials Project's entry mp-10675, which PET-MAD relaxed first."], "structure_relaxed_by_PET_MAD": {"cell_angstrom": [[5.805, 0.0, 0.0], [2.902, 15.082, 0.0], [0.0, 0.0, 27.984]], "elements": ["Ti", "Ti", "Ti", "Ti", "Ti", "Ti", "Ti", "Ti", "Ti", "Al", "Al", "Al", "N", "N", "N", "Ti", "Ti", "Ti", "Ti", "Ti", "Ti", "Ti", "Ti", "Ti", "Al", "Al", "Al", "N", "N", "N", "Ti", "Ti", "Ti", "Ti", "Ti", "Ti", "Ti", "Ti", "Ti", "Al", "Al", "Al", "N", "N", "N", "Ti", "Ti", "Ti", "Ti", "Ti", "Ti", "Ti", "Ti", "Ti", "Al", "Al", "Al", "N", "N", "N", "W", "W", "W", "W", "W", "W", "W", "W", "W", "W", "W", "W", "W", "W", "W", "W", "W", "W", "W", "W", "W", "W", "W", "W", "W", "W", "W", "W", "W", "W", "W", "W", "W", "W", "W", "W", "W", "W", "W", "W", "W", "W", "W", "W", "W", "W", "W", "W"], "positions_angstrom": [[2.902, 13.427, 13.577], [3.239, 3.38, 13.561], [5.485, 8.344, 13.567], [4.126, 10.875, 13.654], [4.628, 0.926, 13.58], [1.421, 5.899, 13.433], [7.059, 10.922, 13.551], [1.733, 0.902, 13.645], [4.286, 5.867, 13.476], [5.825, 13.428, 13.621], [6.092, 3.431, 13.554], [2.629, 8.346, 13.568], [2.828, 11.732, 12.375], [3.056, 1.687, 12.35], [5.73, 6.724, 12.31], [5.914, 15.06, 11.201], [5.752, 5.028, 11.126], [2.864, 10.053, 11.176], [7.286, 12.583, 11.135], [1.529, 2.509, 11.176], [4.236, 7.516, 11.166], [4.399, 12.531, 11.213], [4.433, 2.507, 11.141], [1.356, 7.575, 11.127], [5.902, 0.001, 11.18], [2.875, 5.017, 11.129], [5.748, 10.055, 11.172], [5.805, 13.407, 9.978], [5.847, 3.343, 9.966], [2.865, 8.389, 9.964], [5.805, 11.73, 8.767], [5.805, 1.676, 8.767], [2.902, 6.703, 8.767], [4.354, 14.244, 8.767], [4.354, 4.189, 8.767], [7.256, 9.216, 8.767], [7.256, 14.244, 8.767], [1.451, 4.189, 8.767], [4.354, 9.216, 8.767], [2.902, 11.73, 8.767], [2.902, 1.676, 8.767], [5.805, 6.703, 8.767], [5.803, 0.002, 7.55], [2.901, 5.029, 7.55], [5.803, 10.056, 7.55], [2.9, 13.444, 6.321], [2.9, 3.389, 6.321], [5.803, 8.417, 6.321], [4.38, 10.879, 6.323], [4.38, 0.824, 6.323], [1.477, 5.852, 6.323], [7.224, 10.878, 6.322], [1.419, 0.824, 6.322], [4.322, 5.851, 6.322], [5.803, 13.408, 6.433], [5.803, 3.354, 6.433], [2.901, 8.381, 6.433], [2.899, 11.734, 5.5], [2.899, 1.68, 5.5], [5.802, 6.707, 5.5], [6.754, 14.716, 15.833], [9.66, 14.695, 15.832], [8.667, 17.204, 15.852], [7.792, 19.717, 15.81], [11.58, 17.196, 15.877], [10.677, 19.72, 15.798], [9.756, 22.278, 15.804], [8.81, 24.797, 15.849], [12.641, 22.28, 15.807], [11.702, 24.782, 15.849], [10.682, 27.288, 15.812], [13.592, 27.279, 15.848], [5.833, 13.452, 18.036], [8.73, 13.454, 18.037], [7.75, 15.961, 18.047], [6.79, 18.482, 18.043], [10.653, 15.962, 18.05], [9.691, 18.471, 18.042], [8.745, 20.995, 18.026], [7.791, 23.508, 18.036], [11.651, 20.996, 18.026], [10.694, 23.516, 18.041], [9.722, 26.027, 18.046], [12.619, 26.028, 18.042], [6.803, 14.71, 20.248], [9.705, 14.71, 20.248], [8.738, 17.224, 20.248], [7.77, 19.737, 20.248], [11.64, 17.224, 20.248], [10.672, 19.737, 20.248], [9.705, 22.251, 20.248], [8.738, 24.764, 20.248], [12.608, 22.251, 20.248], [11.64, 24.764, 20.248], [10.672, 27.278, 20.248], [13.575, 27.278, 20.248], [5.835, 13.453, 22.484], [8.738, 13.453, 22.484], [7.77, 15.967, 22.484], [6.803, 18.48, 22.484], [10.672, 15.967, 22.484], [9.705, 18.48, 22.484], [8.738, 20.994, 22.484], [7.77, 23.508, 22.484], [11.64, 20.994, 22.484], [10.672, 23.508, 22.484], [9.705, 26.021, 22.484], [12.608, 26.021, 22.484]]}, "structure_relaxed_by_DFT": {"cell_angstrom": [[5.805, 0.0, 0.0], [2.902, 15.082, 0.0], [0.0, 0.0, 27.984]], "elements": ["Ti", "Ti", "Ti", "Ti", "Ti", "Ti", "Ti", "Ti", "Ti", "Al", "Al", "Al", "N", "N", "N", "Ti", "Ti", "Ti", "Ti", "Ti", "Ti", "Ti", "Ti", "Ti", "Al", "Al", "Al", "N", "N", "N", "Ti", "Ti", "Ti", "Ti", "Ti", "Ti", "Ti", "Ti", "Ti", "Al", "Al", "Al", "N", "N", "N", "Ti", "Ti", "Ti", "Ti", "Ti", "Ti", "Ti", "Ti", "Ti", "Al", "Al", "Al", "N", "N", "N", "W", "W", "W", "W", "W", "W", "W", "W", "W", "W", "W", "W", "W", "W", "W", "W", "W", "W", "W", "W", "W", "W", "W", "W", "W", "W", "W", "W", "W", "W", "W", "W", "W", "W", "W", "W", "W", "W", "W", "W", "W", "W", "W", "W", "W", "W", "W", "W"], "positions_angstrom": [[2.905, 13.44, 13.531], [3.263, 3.407, 13.515], [5.472, 8.35, 13.519], [4.116, 10.866, 13.624], [4.636, 0.935, 13.549], [1.442, 5.908, 13.348], [7.039, 10.932, 13.501], [1.725, 0.916, 13.619], [4.276, 5.878, 13.458], [5.818, 13.441, 13.602], [6.097, 3.452, 13.548], [2.611, 8.359, 13.558], [2.834, 11.734, 12.346], [3.061, 1.696, 12.33], [5.72, 6.725, 12.284], [5.923, 15.063, 11.18], [5.745, 5.025, 11.112], [2.858, 10.044, 11.164], [7.307, 12.59, 11.101], [1.528, 2.513, 11.165], [4.216, 7.505, 11.151], [4.424, 12.523, 11.209], [4.437, 2.501, 11.109], [1.334, 7.587, 11.098], [5.907, -0.001, 11.18], [2.874, 5.012, 11.127], [5.743, 10.055, 11.168], [5.806, 13.406, 9.97], [5.856, 3.341, 9.956], [2.859, 8.387, 9.955], [5.805, 11.73, 8.767], [5.805, 1.676, 8.767], [2.902, 6.703, 8.767], [4.354, 14.244, 8.767], [4.354, 4.189, 8.767], [7.256, 9.216, 8.767], [7.256, 14.244, 8.767], [1.451, 4.189, 8.767], [4.354, 9.216, 8.767], [2.902, 11.73, 8.767], [2.902, 1.676, 8.767], [5.805, 6.703, 8.767], [5.803, 0.002, 7.55], [2.901, 5.029, 7.55], [5.803, 10.056, 7.55], [2.9, 13.444, 6.321], [2.9, 3.389, 6.321], [5.803, 8.417, 6.321], [4.38, 10.879, 6.323], [4.38, 0.824, 6.323], [1.477, 5.852, 6.323], [7.224, 10.878, 6.322], [1.419, 0.824, 6.322], [4.322, 5.851, 6.322], [5.803, 13.408, 6.433], [5.803, 3.354, 6.433], [2.901, 8.381, 6.433], [2.899, 11.734, 5.5], [2.899, 1.68, 5.5], [5.802, 6.707, 5.5], [6.75, 14.718, 15.802], [9.658, 14.693, 15.793], [8.668, 17.194, 15.809], [7.756, 19.712, 15.78], [11.568, 17.197, 15.843], [10.668, 19.725, 15.747], [9.752, 22.284, 15.759], [8.806, 24.799, 15.81], [12.641, 22.291, 15.777], [11.681, 24.796, 15.818], [10.667, 27.293, 15.776], [13.588, 27.281, 15.816], [5.827, 13.455, 17.996], [8.726, 13.458, 17.978], [7.749, 15.962, 17.993], [6.782, 18.483, 17.983], [10.642, 15.96, 17.996], [9.688, 18.482, 17.99], [8.741, 20.995, 17.97], [7.787, 23.514, 17.974], [11.642, 20.996, 17.971], [10.684, 23.512, 17.988], [9.715, 26.029, 17.992], [12.612, 26.03, 17.989], [6.797, 14.712, 20.191], [9.699, 14.712, 20.191], [8.732, 17.225, 20.191], [7.764, 19.739, 20.191], [11.634, 17.225, 20.191], [10.667, 19.739, 20.191], [9.699, 22.252, 20.191], [8.732, 24.766, 20.191], [12.602, 22.252, 20.191], [11.634, 24.766, 20.191], [10.667, 27.28, 20.191], [13.569, 27.28, 20.191], [5.83, 13.455, 22.427], [8.732, 13.455, 22.427], [7.764, 15.968, 22.427], [6.797, 18.482, 22.427], [10.667, 15.968, 22.427], [9.699, 18.482, 22.427], [8.732, 20.996, 22.427], [7.764, 23.509, 22.427], [11.634, 20.996, 22.427], [10.667, 23.509, 22.427], [9.699, 26.023, 22.427], [12.602, 26.023, 22.427]]}, "notes_on_the_results": {"warnings": ["The ceramic itself would cleave for less than the work of adhesion, at 4.92 J/m²."]}, "run_times": ["search of a film's placings with PET-MAD (108 atoms): 62 s on 16 vCPUs (AMD EPYC).", "r²SCAN+rVV10 relaxation of a slab, 5 runs (48 to 108 atoms): 35 to 258 s each on 16 vCPUs (Intel Xeon)."]}